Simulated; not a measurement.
{"formula": "Mg6AgAu3", "space_group": "P2_1/m", "property": "relaxed structure and formation energy", "method": {"name": "r²SCAN", "program": "dft", "known_error": "On alloys and other crystals with few anions or none in our tests, it missed measured formation enthalpies by 0.05 eV per atom and volumes by 1.5% on average. Its competing phases and elements may have used any of our builds. Put on one zero, their energies agreed within 0.13 meV per atom in nine of ten, but about one magnetic run in fifty ended in another state."}, "notes": ["A learned potential took the relaxation's first steps, and DFT finished it. No distortion of lower symmetry was looked for, except any that an order of spins or orbitals brings, so the crystal may be unstable against one.", "The values with spin–orbit coupling rest on a further run, with no atom moved. All the others leave it out.", "The hull is built from a list of measured and predicted phases of these elements, in the same method. Most of those were relaxed by a learned potential and then loosely by DFT, which in a few left the potential's cell as it was.", "In our tests the cohesive energies of 22 transition metals missed by 0.4 eV per atom on average, and a compound carries its elements' errors in proportion.", "The states at the Fermi level are averaged over about 0.1 eV.", "A label such as Mg1 counts that element's sites, in the structure's order.", "The formation energy is relative to hcp Mg, fcc Ag and fcc Au.", "Our list of phases has no other structure of this formula, so none was compared."], "structure": {"cell": {"a": 8.07, "b": 4.716, "c": 10.084, "beta": 107.66}, "sites": [["Mg", "2e", 0.0361, 0.25, 0.4141], ["Mg", "2e", 0.2431, 0.25, 0.9952], ["Mg", "2e", 0.3528, 0.25, 0.3135], ["Mg", "2e", 0.4159, 0.25, 0.6141], ["Mg", "2e", 0.6682, 0.25, 0.203], ["Mg", "2e", 0.8538, 0.25, 0.8209], ["Ag", "2e", 0.5473, 0.25, 0.9043], ["Au", "2e", 0.1291, 0.25, 0.7074], ["Au", "2e", 0.7205, 0.25, 0.5249], ["Au", "2e", 0.9716, 0.25, 0.1204]], "relaxed_in": "r²SCAN", "before_relaxation": {"source": "a calculated one from the Alexandria database", "space_group": "P2_1/m", "cell": {"a": 8.167, "b": 4.768, "c": 10.247, "beta": 109.52}, "sites": [["Mg", "2e", 0.038, 0.25, 0.4177], ["Mg", "2e", 0.243, 0.25, 0.9992], ["Mg", "2e", 0.3538, 0.25, 0.3212], ["Mg", "2e", 0.4146, 0.25, 0.6208], ["Mg", "2e", 0.6685, 0.25, 0.2057], ["Mg", "2e", 0.8481, 0.25, 0.824], ["Ag", "2e", 0.5437, 0.25, 0.9091], ["Au", "2e", 0.126, 0.25, 0.7107], ["Au", "2e", 0.7157, 0.25, 0.5244], ["Au", "2e", 0.976, 0.25, 0.1264]]}}, "values": {"formation_energy_eV_per_atom": -0.437, "energy_above_hull_meV_per_atom": 44, "cohesive_energy_eV_per_atom": 2.78, "band_gap_eV": 0.0, "states_at_fermi_level_per_eV_per_atom": 0.29, "unenhanced_sommerfeld_coefficient_mJ_per_K2_per_mol_of_atoms": 0.67, "density_g_per_cm3": 7.67, "volume_Å3_per_atom": 18.28, "magnetic_order": "none", "formation_energy_with_spin_orbit_eV_per_atom": -0.445, "band_gap_with_spin_orbit_eV": 0.0, "states_at_fermi_level_with_spin_orbit_per_eV_per_atom": 0.28, "dimensions_of_bonding": 3, "is_polar": false, "nearest_neighbours_Å": {"Mg–Au": 2.72, "Mg–Ag": 2.79, "Mg–Mg": 2.92}, "neighbours": {"Mg1": "7 Au at 2.80 to 3.08 Å and 5 Mg (1 at 3.02, 3 at 3.08 and 1 at 3.12 Å) [anticuboctahedron]", "Mg2": "4 Au (1 at 2.77, 1 at 2.84 and 2 at 2.95 Å), 3 Ag (1 at 2.87 and 2 at 2.90 Å) and 7 Mg at 3.06 to 3.43 Å", "Mg3": "8 Mg at 2.92 to 3.07 Å, 4 Au (2 at 3.03, 1 at 3.08 and 1 at 3.10 Å) and 2 Ag at 3.48 Å", "Mg4": "4 Au (1 at 2.75, 2 at 2.79 and 1 at 2.86 Å), 1 Ag at 2.79 Å and 6 Mg at 2.92 to 3.19 Å", "Mg5": "4 Au (1 at 2.82, 2 at 2.86 and 1 at 3.14 Å), 3 Ag (1 at 2.87 and 2 at 2.93 Å) and 7 Mg at 3.07 to 3.43 Å", "Mg6": "5 Au at 2.72 to 2.88 Å, 1 Ag at 2.84 Å and 5 Mg (2 at 2.97, 1 at 3.10 and 2 at 3.24 Å)", "Ag": "10 Mg (8 at 2.79 to 2.93 and 2 at 3.48 Å), 2 Ag at 3.28 Å and 2 Au at 3.36 and 3.46 Å", "Au1": "8 Mg at 2.75 to 2.86 Å and 3 Au (2 at 3.18 and 1 at 3.25 Å)", "Au2": "11 Mg at 2.79 to 3.14 Å and 1 Au at 3.25 Å [anticuboctahedron]", "Au3": "9 Mg at 2.72 to 3.10 Å and 2 Au at 3.18 Å"}, "lowest_mixture_of_other_formulas": [{"formula": "Mg2Au", "space_group": "Pnma", "share_of_atoms": 0.6, "formation_energy_eV_per_atom": -0.512}, {"formula": "Mg2AgAu", "space_group": "Fm-3m", "share_of_atoms": 0.4, "formation_energy_eV_per_atom": -0.433, "structure_is_from": "the Materials Project"}], "energy_above_that_mixture_meV_per_atom": 44}, "notes_on_the_results": {"notes": ["No lower state came from starting with parallel spins."]}, "run_times": {"relaxation_and_ground_state": ["The learned potential PET-MAD, first guess at the structure, which DFT may not use (20 atoms): 13 s on 4 vCPUs (AMD EPYC).", "r²SCAN single point (20 atoms, 32 k-points, spin-polarised): 17 s on 4 vCPUs (AMD EPYC).", "r²SCAN single point, 4 runs (20 atoms): from 7 s (96 k-points, light settings) to 32 s (240 k-points) on 16 vCPUs, summing to 80 s.", "r²SCAN relaxation, 2 runs (20 atoms): 16 s (120 k-points, 4 steps) and 40 s (240 k-points, 6 steps) on 16 vCPUs.", "r²SCAN single point with band energies (20 atoms, 120 k-points, bands at 193 k-points): 56 s on 16 vCPUs (Intel Xeon).", "r²SCAN single point with density of states (20 atoms, 48 k-points, 384-point k-mesh for the density of states): 22 s on 16 vCPUs (Intel Xeon).", "r²SCAN+SOC single point with density of states (20 atoms, 48 k-points, 384-point k-mesh for the density of states): 43 s on 16 vCPUs (AMD EPYC).", "Together these used 71 vCPU-minutes."]}}